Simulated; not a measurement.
{"property": "core-level binding energies and their shifts (XPS)", "surface": "bare Ge(100), with buckled dimers (p(2×2))", "species": "What this step leaves on the surface.", "step": "Dissociative adsorption, on bare Ge(100), with buckled dimers (p(2×2)): ZrCl₄ dissociates at its bond to Cl", "equation": "ZrCl₄ → ZrCl₃* + Cl*", "notation": "A star marks what is bound to the surface.", "molecules": ["ZrCl₄, zirconium tetrachloride"], "structure_from": "r²SCAN+rVV10 in our DFT code relaxed it, after a search with a learned potential. In that functional the step's energy is -1.14 eV, where a negative one is downhill. That doesn't show that the step occurs, and the product may have lower forms.", "series": ["Core levels after a step on several surfaces: ZrCl₄ dissociates at its bond to Cl, changing the surface", "Core levels after a step on bare Ge(100), with buckled dimers (p(2×2)): MCl₄ dissociates at its bond to Cl, changing the central atom M", "Core levels after a step on bare Ge(100), with buckled dimers (p(2×2)): ZrL₄ dissociates at its bond to L, changing the ligand L"], "slab": "The slab was cut from the bulk crystal, with 7 atomic layers and an H-capped back. The lowest 2 layers and their H are held. Here its cell has 56 Ge, 16 H, Zr and 4 Cl in all, on 1.28 nm², which makes 0.78 of the added species per nm². The p(2×2) buckling stands in for the real face's closely related c(4×2).", "definition": "A binding energy is the energy that takes one electron out of that atom's core shell, with the other electrons relaxed and the nuclei held, as in the main line of an X-ray photoelectron spectrum (XPS). It counts from the clean face's vacuum level, with the substrate's own lines held where they are on the clean face, as spectra are aligned in practice. A measured spectrum counts from the sample's Fermi level, and so lies several eV lower, so it's the distances between the lines here, the substrate's included, that compare with one. A shift is this line less the other, so that a positive one is a higher binding energy. Its initial-state part is the change in the depth of the shell's Kohn–Sham level without a hole, and its final-state part is the rest, which is negative where the hole is better screened. Satellites, multiplets and vibrations are left out.", "method": "Plane-wave PAW DFT in VASP 6.6.1, in r²SCAN, HSE06 and PBEsol, all on that one structure, with a cutoff of 450 eV, real-space projectors, Gaussian smearing of 0.05 eV, a shifted 2×2 mesh, and the Coulomb kernel cut off across the vacuum. The PAW files are Ge_d, H, Zr_sv and Cl_GW. Each energy is the difference of two self-consistent total energies, with and without the hole (ΔSCF). The hole is spherical and has no spin, and the rest of the core is frozen. The runs have no spin. The electron leaves the slab. Our own classical correction turns the thin slab, with a hole in every cell, into a thick solid with one hole. It treats the hole as a charge in a layered dielectric (after Komsa and Pasquarello, Phys. Rev. Lett. 110, 095505, 2013), whose permittivity is the slab's own answer to a field in r²SCAN. With a hole the bands' fillings are held, with few or no empty bands, so VASP's warnings of too few bands and of their order are expected. The energy is minimised until a step gains under 3 meV, or for at most 16 steps (twice, if those still gain over 30), in PBEsol from the ground state's orbitals, and then in each other functional from the last one's. That aims at the state which grows out of the ground state, though where the hole pulls an empty level down, electrons can drift into it. Ge's 3d shell is in the valence, so a hole in its 3p shell stands in for one in 3d. HSE06 took one point of that mesh, plus r²SCAN's change from there to the whole mesh. Charges are Bader's, from critic2, and count the hole's own. They're only a rough guide to a shift, since a hole makes its atom's basin swell, and the border between two atoms of one element moves easily. So a species' gain of Bader electrons overstates what the hole draws from the slab, most of all where its atom is bonded to the surface. A bond here is a distance within about 0.4 Å of the sum of two covalent radii.", "scale": "The calculation gives only differences, so each functional is made to match one measured line of each element, which no shift depends on: Zr 3d5/2 at 178.8 eV from the Fermi level in zirconium (as given by the X-Ray Data Booklet), with HSE06 made to match r²SCAN on ZrCl4 gas instead; Cl 2p3/2 at 207.39 eV in HCl gas (as given by Beach, 1985); Ge 3d5/2 at 36.85 eV in GeH4 gas (our estimate from the unresolved doublet's 36.9 eV in Perry and Jolly, 1973, on a later calibration). ", "known_errors": "Our lab check was on bare and ended faces of Si, Ge, diamond and SiC, small organic molecules on Si and Ge, and bare III–V faces. r²SCAN missed 31 measured shifts between two lines of one element in one sample by 0.12 eV on average, or 25% of their mean size (HSE06 by 0.12 eV and PBEsol by 0.14 eV), and by 0.6 at most, and had the right sign in 24 of the 25 of 0.2 eV or more. It missed 6 distances between lines of unlike elements by 0.17 eV on average, or 0.06% (HSE06 by 0.16 eV and PBEsol by 0.24 eV), and by 0.3 at most. In a change of those from one species or surface to another it missed by 0.23 eV, or 25% of the changes' mean size. That met our own marks. It had no case like this one, with such a species on this sort of substrate, so these values' errors may be larger. A transition metal's own line in a compound is less sure: r²SCAN missed 6 measured shifts of Ti, Cr, Fe and Co between gases by 0.45 eV on average, or 18% (HSE06 by 0.30 eV). The scale of Zr is set in a metallic crystal, and carries over to other materials less well. On such scales r²SCAN's binding energies of gases were off from measurements by -0.1 to +0.1 eV for Sn, -1.2 to -0.3 eV for Ti, -1.1 to -0.3 eV for Cr, +0.3 to +0.4 eV for Fe and +0.2 to +0.9 eV for Co (at most 0.3%), and no other element was tested. A distance between such a line and another element's has that error too, and shifts between like compounds should be surer. On the molecules by which we chose the PAW files, r²SCAN's shifts differed on average from those of all-electron PySCF, whose whole core relaxes, by 0.05 eV for Zr (2%; 4 molecules; 0.05 eV in the final-state part alone), 0.09 eV for Cl (3%; 7 molecules; 0.03 eV in the final-state part alone) and 0.04 eV for Ge (1%; 5 molecules; 0.10 eV in the final-state part alone). In tests on a few insulators and semiconductors, a line moved by 0.03 eV on average and 0.16 at most with the holes twice as far apart, at the same coverage (21 holes, in PBEsol); by 0.03 eV on average and 0.10 at most with a thicker slab (9 holes, in PBEsol); by 0.01 eV on average and 0.08 at most with a finer k-mesh (15 holes, in PBEsol); by 0.03 eV on average and 0.13 at most with a cutoff of 600 eV and exact projectors (9 holes, in r²SCAN). No shift of a surface species from a free molecule was checked against measurements, and such a one also has the error of the face's vacuum level. The lines are for this coverage, and include the field of the species in the other cells. In three PBEsol tests outside metals, a quarter of the coverage moved a line by 0.14 to 0.37 eV, or 14 to 27% of the species' change to the vacuum level. A line also depends on its structure: bonds 0.02 Å shorter moved one molecule's Hf 4f by 0.22 eV.", "substrate": {"about": "Its own lines are of a hole on one atom near the clean slab's middle, which is only 4 Å under its outermost atoms, moved by their initial-state shifts to the mean of that element's atoms there.", "binding_energy_eV": {"Ge 3d5/2": {"r²SCAN": 33.8, "HSE06": 33.82, "PBEsol": 33.82}}, "standard_deviation_of_those_atoms'_levels_in_r²SCAN_eV": {"Ge": 0.07}, "electronic_permittivity_in_the_slab's_middle_in_r²SCAN": 16.3, "change_of_the_vacuum_level_from_the_clean_face's_in_r²SCAN_eV": 0.74}, "lines": [{"line": "Zr 3d5/2", "atom": "Zr1", "which_is": "Zr in Cl3Zr, bonded to 3 Cl, and to 3 Ge of the surface", "atoms_like_it_with_itself": 1, "bond_lengths_ang": {"Cl": [2.34, 2.35, 2.72], "surface Ge": [2.7, 2.72, 3.23]}, "height_over_the_clean_face's_outermost_heavy_atom_ang": 1.5, "doubt": "Its energy was slow to settle, probably as electrons drifted into a level that the hole pulls down. So every functional's value may include some or all of that transfer, and a measured line may be split, or lie higher. ", "binding_energy_eV": {"r²SCAN": 185.59, "HSE06": 185.45, "PBEsol": 185.25}, "shifts": [{"from": "free ZrCl4's Zr bonded to 4 Cl", "eV": {"r²SCAN": -3.76, "HSE06": -3.9, "PBEsol": -3.71}, "initial-state_part_in_r²SCAN_eV": -0.96, "final-state_part_in_r²SCAN_eV": -2.8}], "in_r²SCAN": {"bader_charge_without_and_with_the_hole_e": [2.0, 1.7], "species'_gain_of_bader_electrons_with_the_hole": 0.88, "correction_for_the_hole's_images_already_included_eV": 2.4}}, {"line": "Cl 2p3/2", "atom": "Cl2", "which_is": "Cl, bonded to Ge of the surface", "atoms_like_it_with_itself": 1, "bond_lengths_ang": {"surface Ge": [2.19]}, "height_over_the_clean_face's_outermost_heavy_atom_ang": 1.5, "binding_energy_eV": {"r²SCAN": 203.06, "HSE06": 203.01, "PBEsol": 203.02}, "shifts": [{"from": "free ZrCl4's Cl bonded to Zr", "eV": {"r²SCAN": -2.94, "HSE06": -3.02, "PBEsol": -2.99}, "initial-state_part_in_r²SCAN_eV": -0.99, "final-state_part_in_r²SCAN_eV": -1.95}], "in_r²SCAN": {"bader_charge_without_and_with_the_hole_e": [-0.56, 0.07], "species'_gain_of_bader_electrons_with_the_hole": 0.3, "correction_for_the_hole's_images_already_included_eV": 2.5}}, {"line": "Cl 2p3/2", "atom": "Cl3", "which_is": "Cl in Cl3Zr, bonded to Zr, and to Ge of the surface", "atoms_like_it_with_itself": 1, "bond_lengths_ang": {"Zr": [2.72], "surface Ge": [2.38]}, "height_over_the_clean_face's_outermost_heavy_atom_ang": 1.6, "binding_energy_eV": {"r²SCAN": 203.43, "HSE06": 203.39, "PBEsol": 203.4}, "shifts": [{"from": "free ZrCl4's Cl bonded to Zr", "eV": {"r²SCAN": -2.57, "HSE06": -2.64, "PBEsol": -2.61}, "initial-state_part_in_r²SCAN_eV": -0.28, "final-state_part_in_r²SCAN_eV": -2.29}], "in_r²SCAN": {"bader_charge_without_and_with_the_hole_e": [-0.6, 0.01], "species'_gain_of_bader_electrons_with_the_hole": 0.35, "correction_for_the_hole's_images_already_included_eV": 2.47}}, {"line": "Cl 2p3/2", "atom": "Cl4", "which_is": "Cl in Cl3Zr, bonded to Zr", "atoms_like_it_with_itself": 2, "bond_lengths_ang": {"Zr": [2.34]}, "height_over_the_clean_face's_outermost_heavy_atom_ang": 3.7, "binding_energy_eV": {"r²SCAN": 203.1, "HSE06": 203.05, "PBEsol": 203.1}, "shifts": [{"from": "free ZrCl4's Cl bonded to Zr", "eV": {"r²SCAN": -2.9, "HSE06": -2.97, "PBEsol": -2.91}, "initial-state_part_in_r²SCAN_eV": -1.09, "final-state_part_in_r²SCAN_eV": -1.81}], "in_r²SCAN": {"bader_charge_without_and_with_the_hole_e": [-0.59, 0.08], "species'_gain_of_bader_electrons_with_the_hole": 0.48, "range_of_the_like_atoms'_initial-state_shifts_from_this_one_eV": [0.0, 0.34], "correction_for_the_hole's_images_already_included_eV": 2.85}}, {"line": "Ge 3d5/2", "atom": "Ge5", "which_is": "surface Ge bonded to 4 Ge, and to Zr of the species", "atoms_like_it_with_itself": 1, "bond_lengths_ang": {"Ge": [2.43, 2.46, 2.51, 2.54], "species Zr": [3.23]}, "height_over_the_clean_face's_outermost_heavy_atom_ang": -1.7, "binding_energy_eV": {"r²SCAN": 33.55, "HSE06": 33.59, "PBEsol": 33.59}, "shifts": [{"from": "the substrate's own line", "eV": {"r²SCAN": -0.25, "HSE06": -0.23, "PBEsol": -0.23}, "initial-state_part_in_r²SCAN_eV": -0.25, "final-state_part_in_r²SCAN_eV": 0.0}], "in_r²SCAN": {"bader_charge_without_and_with_the_hole_e": [-0.13, -0.45], "correction_for_the_hole's_images_already_included_eV": 2.28}}, {"line": "Ge 3d5/2", "atom": "Ge6", "which_is": "surface Ge bonded to 3 Ge, and to Zr of the species", "atoms_like_it_with_itself": 2, "bond_lengths_ang": {"Ge": [2.42, 2.49, 2.51], "species Zr": [2.72]}, "height_over_the_clean_face's_outermost_heavy_atom_ang": -0.4, "binding_energy_eV": {"r²SCAN": 33.32, "HSE06": 33.37, "PBEsol": 33.38}, "shifts": [{"from": "the substrate's own line", "eV": {"r²SCAN": -0.48, "HSE06": -0.45, "PBEsol": -0.45}, "initial-state_part_in_r²SCAN_eV": -0.5, "final-state_part_in_r²SCAN_eV": 0.02}], "in_r²SCAN": {"bader_charge_without_and_with_the_hole_e": [-0.22, -0.49], "range_of_the_like_atoms'_initial-state_shifts_from_this_one_eV": [0.0, 0.08], "correction_for_the_hole's_images_already_included_eV": 2.31}}, {"line": "Ge 3d5/2", "atom": "Ge7", "which_is": "surface Ge bonded to 3 Ge, and to Cl of the species", "atoms_like_it_with_itself": 2, "bond_lengths_ang": {"Ge": [2.45, 2.49, 2.49], "species Cl": [2.38]}, "height_over_the_clean_face's_outermost_heavy_atom_ang": -0.6, "binding_energy_eV": {"r²SCAN": 34.23, "HSE06": 34.32, "PBEsol": 34.18}, "shifts": [{"from": "the substrate's own line", "eV": {"r²SCAN": 0.43, "HSE06": 0.5, "PBEsol": 0.36}, "initial-state_part_in_r²SCAN_eV": 0.34, "final-state_part_in_r²SCAN_eV": 0.09}], "in_r²SCAN": {"bader_charge_without_and_with_the_hole_e": [0.29, 0.05], "correction_for_the_hole's_images_already_included_eV": 2.3}}], "agreement_of_the_functionals": {"shifts_whose_sign_they_agree_on": 7, "shifts_whose_sign_they_disagree_on": 0, "their_mean_span": "0.09 eV, or 5% of the shifts' mean size"}, "clean_face's_top_atoms'_binding_energies_in_r²SCAN_eV": ["Ge bonded to 3 Ge, 0.0 Å deep: 33.29", "Ge bonded to 4 Ge, 1.6 Å deep: 33.65", "Ge bonded to 3 Ge, 0.8 Å deep: 33.86"], "structure": {"about": "In Å, with z along the outward normal. The atoms with lines are numbered, and the rest of the species and the slab's nearest atoms follow.", "cell_ang": [[11.313, 0.0, 0.0], [0.0, 11.313, 0.0], [0.0, 0.0, 24.0]], "atoms": ["Zr1 0.00 0.00 0.00", "Cl2 4.17 -0.96 -0.01", "Cl3 0.96 -2.54 0.16", "Cl4 0.63 0.08 2.25", "Ge5 -0.22 0.34 -3.21", "Ge6 -1.40 -1.41 -1.86", "Ge7 0.42 -3.11 -2.09", "Cl -1.77 1.55 0.04", "Ge 3.36 -0.40 -1.97", "Ge -3.14 -2.43 -3.20", "Ge 1.12 -0.97 -4.74", "Ge 2.46 -2.32 -3.20", "Ge -1.73 1.87 -4.42", "Ge -0.50 -5.23 -3.00", "Ge 1.56 1.37 -1.73", "Ge -1.69 -3.82 -4.66"]}, "run_times": ["the ground state of a slab in VASP, in PBEsol and then r²SCAN, with its answer to a field (77 atoms): 1,127 s on 16 vCPUs (Intel Xeon).", "the ground state of a slab in VASP, in PBEsol and then r²SCAN and then HSE06 (77 atoms): 2,379 s on 16 vCPUs (Intel Xeon).", "a core hole of a slab in VASP, in PBEsol and then r²SCAN, 7 runs (77 atoms): 579 to 945 s each on 16 vCPUs (AMD EPYC, Intel Xeon).", "a core hole of a slab in VASP, in PBEsol and then r²SCAN and then HSE06, 7 runs (77 atoms): 1,214 to 2,378 s each on 16 vCPUs (AMD EPYC, Intel Xeon)."]}